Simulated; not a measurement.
{"formula": "TiS", "space_group": "Pnma", "property": "Bader charges", "method": {"name": "r²SCAN, with Bader's analysis of the density", "program": "our DFT code", "known_error": "In our tests on over 100 crystals, our DFT code's and VASP's mean charges of an element differed by 0.01 e in the median, and by about 0.3 e at most, in perchlorates, where our DFT code's match a calculation with all the electrons."}, "notes": ["A Bader charge is not an oxidation state: in a salt it's usually smaller, and in an alloy it also counts how the atoms share the space.", "Our own script averages the atoms' charges, and gives any maximum of the density on a bond between two like atoms of a non-metal or metalloid to those atoms.", "Electrons between the atoms, as in an electride, count as an atom's unless the density has a maximum there."], "values": {"mean_charges_e": {"Ti": 1.41, "S": -1.41}, "mean_basin_volumes_Å3": {"Ti": 10.1, "S": 20.2}}, "structure": {"cell": {"a": 6.22, "b": 3.322, "c": 5.88}, "sites": [["Ti", "4c", 0.0038, 0.25, 0.2047], ["S", "4c", 0.2271, 0.25, 0.5833]], "relaxed_in": "r²SCAN", "starting_structure": "a calculated one from the Open Quantum Materials Database"}, "ground_state": {"method": "r²SCAN", "program": "our DFT code", "energy_above_hull_meV_per_atom": 59, "magnetic_order": "none"}, "notes_on_the_results": {"notes": ["The remaining notes are on the crystal's structure and ground state.", "The crystal lies 59 meV per atom above another structure of this formula, one from the Materials Project in space group P-6m2."]}, "run_times": {"this_property": ["Our DFT code, r²SCAN single point with Bader charges (8 atoms, 728 k-points): 21 s on 4 vCPUs (AMD EPYC)."]}}